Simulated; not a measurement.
{"formula": "TiCl2", "space_group": "P2/c", "property": "relaxed structure and ground state", "method": {"name": "RPBE", "program": "dft", "in_general": "The crystal is relaxed with density functional theory in a plane-wave PAW code, using RPBE, a GGA functional, with spin. DFT starts from a learned potential's guess (PET-MAD or PET-OMat) where that lies near the starting structure, and from the starting structure too where the guess goes far. A few collinear magnetic orders are tried wherever a moment survives, and the relaxation keeps the starting symmetry unless such an order lowers it. All this is at 0 K, for perfectly ordered crystals, without zero-point energy, spin–orbit coupling, a Hubbard U or long-range dispersion forces."}, "caution": "Some of these results are doubtful; see the notes after them.", "structure": {"cell": {"a": 7.574, "b": 3.572, "c": 6.139, "beta": 94.45}, "sites": [["Ti", "2e", 0, 0.2157, 0.25], ["Cl", "4g", 0.1994, 0.2725, 0.5974]], "relaxed_in": "RPBE", "starting_structure": "a calculated one from the Materials Project", "before_relaxation": {"space_group": "P-3m1", "cell": {"a": 3.527, "c": 6.824}, "sites": [["Ti", "1a", 0, 0, 0], ["Cl", "2d", "1/3", "2/3", 0.2195]]}}, "values": {"volume_Å3_per_atom": 27.6, "density_g_per_cm3": 2.38, "formation_energy_eV_per_atom": -1.391, "band_gap_eV": 0.13, "least_direct_gap_eV": 0.15, "magnetic_order": "antiferromagnetic", "net_spin_moment_μB_per_formula_unit": 0.0, "largest_atomic_spin_moment_μB": 1.35}, "notes_on_the_results": {"notes": ["Relaxed TiCl₂: space group P2/c, 6 atoms in the primitive cell, 27.60 Å³ per atom, 2.38 g/cm³", "The crystal began in space group P-3m1 with 3 atoms in the primitive cell, and lost some of that symmetry.", "Neighbours: Ti has 6 Cl (2 at 2.52, 2 at 2.53 and 2 at 2.59 Å) [TiCl₆ octahedron, angles 85 to 94°]. Cl has 3 Ti (1 at 2.52, 1 at 2.53 and 1 at 2.59 Å). The shortest Ti–Ti distance is 3.43 Å.", "The strongest bonds, judged by their lengths, form layers, and the shortest contact between those is Cl–Cl at 4.79 Å.", "DFT ends in this structure from the starting structure.", "Formation energy: −1.391 eV per atom, from hcp Ti (space group P6_3/mmc) and Cl₂ molecules.", "Magnetism: undecided, since the states that were compared may fill their orbitals differently. The results here are for the one that ends lowest, which is antiferromagnetic, with no net moment. Spins are parallel out to 3.43 Å, and opposed in all of the Ti–Ti pairs at 3.57 Å and in all at 3.68 Å. The spins form (010) layers 1.5 to 2.0 Å apart, two up and two down. The moments within atomic spheres, whose radii are about 0.4 of each atom's shortest bond and so grow with it, are Ti ±1.35 μB.", "This is the lowest state found from 18 collinear starts. On the structure relaxed from parallel spins, rougher runs with fewer k-points give the states these energies in meV per Ti, by the share of Ti–Ti pairs that are opposed: 2/3 at 3.61 Å, 2/3 at 6.25 Å and all at 7.48 Å, −27; 2/3 at 3.61 Å, 2/3 at 6.25 Å and half at 7.48 Å, −27; 2/3 at 3.61 Å, 2/3 at 6.25 Å and none at 7.48 Å, −27; this order (2/3 at 3.61 Å, 1/3 at 6.25 Å and none at 7.48 Å), −26; parallel, 0. With each relaxed and with the full k-points, this state lies 51 meV per Ti below parallel spins. The order that is lowest in the list ends 23 meV per Ti above this one. The list leaves out further states, from −26 up.", "This order drops a symmetry axis through the Ti ions, whose partly filled d level can then take a filling of its orbitals that parallel spins may have missed. So its difference from parallel spins may not be a coupling of the spins and isn't counted as one, and the order is in doubt.", "Band gap (RPBE): 0.13 eV, indirect. The least direct gap is 0.15 eV. That is in the zone of the magnetic cell, which is twice as large as the crystal's primitive cell and folds its bands."], "on_the_method": {"caveats": ["This order drops a symmetry axis through the Ti ions, whose partly filled d level can then take a filling of its orbitals that parallel spins may have missed. So its difference from parallel spins may not be a coupling of the spins and isn't counted as one, and the order is in doubt."]}}, "run_times": {"this_calculation": ["RPBE single point, 42 runs: from 3 s (3 atoms, 400 k-points, light settings) to 12 s (6 atoms, 160 k-points, spin-polarised, light settings) on 4 vCPUs, summing to 4.3 min.", "RPBE relaxation, 9 runs: from 6 s (3 atoms, 605 k-points, 2 steps) to 21 s (3 atoms, 3,087 k-points, 8 steps) on 4 vCPUs (AMD EPYC), summing to 1.8 min.", "RPBE relaxation, 16 runs (spin-polarised): from 5 s (12 atoms, 60 k-points, 2 steps) to 31 s (12 atoms, 108 k-points, 21 steps) on 16 vCPUs, summing to 2.5 min.", "RPBE single point with band energies, 3 runs (12 atoms, 144 k-points, spin-polarised): from 7 s (bands at 25 k-points) to 12 s (bands at 145 k-points) on 16 vCPUs (AMD EPYC), summing to 27 s.", "Together these used 72 vCPU-minutes."]}}